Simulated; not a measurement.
{"material": "amorphous ZrO₂ on monolayer WSe₂", "family": "amorphous insulators on monolayer channels", "design": {"channel": "WSe2", "host": "Zr", "guest": null, "share": 0.2, "nitrogen": 0}, "what": "one periodic stack of amorphous ZrO₂ and monolayer WSe₂, with two interfaces", "formula": "W12Zr39H8O82Se24", "method": "A stack is periodic, with one perfect trigonal prismatic sheet of 12 formula units between the two faces of a film of the insulator. The film was melted and quenched alone by the learned potential PET-MAD, with every mass set to 25 u, and four hydrogens on each face, which extra anions balance (two H₂O in an oxide). Restraints kept it within 21 Å, the anions apart, and each hydrogen on an anion near its face. That potential, with D3's dispersion, laid the sheet on the film and set the stack's height. Then r²SCAN+rVV10 relaxed its atoms for up to about eight steps at Γ, and r²SCAN at one other k-point lined up the sheet and the film's middle by the potentials at their atoms. The insulator's edges are medians over 6 cells of the glass alone, which PET-MAD quenched and r²SCAN relaxed. They are from PBE0 with 1/ε∞ of exact exchange, in one snapshot of PET-MAD's zero-point and 300 K vibrations. The sheet is cut from the 2H crystal, as r²SCAN+rVV10 relaxes that. Its edges are the free sheet's in HSE06, each moved as spin–orbit coupling moves r²SCAN's. The code is our DFT code, but for the crystal, the spin–orbit shifts and the glass's ε∞, which are VASP's.", "check_against_measurements": {"summary": "This method failed its check, against 20 barriers for holes by photoemission on MoS₂ and WS₂ of one or more layers. A change of insulator was 1.31 eV off (root mean square), where 0.5 was allowed and predicting no change gives 1.28. The values were 1.0 eV off, and the worst, one each of TiO₂ and ZnO, 2.5 eV. Three changes of channel on silica were 0.95 eV off, against 0.57. Six conduction edges by internal photoemission were from 0.4 eV too low to 1.4 eV too high. These figures are from before hydrogen was tethered to the anions in the melt. The channel's gap, which the barrier for electrons subtracts, is unchecked, as are the density, the permittivity and the bonds.", "properties": {}}, "caveats": ["The barriers rest on the dipoles of the film's faces, which the potential and the assumed amount of hydrogen set, and the standard errors leave that out. The potential feels no long-range field, and nothing keeps a film unpolarised. So a stack's barriers are for the film's middle, between faces whose own can differ by 2 eV. An insulator that is grown on a sheet may meet it quite differently, and its screening of the sheet's gap isn't included.", "A stack has a gap if r²SCAN gives it over 0.3 eV at its one k-point. The others are averaged in, and the mean is unsound if they are the majority.", "By our own rule, a cell is partly crystallised if its cations' strongest Bragg peak is over half a perfect crystal's. Glassy ones have 0.15 to 0.4 of it, and some lie between.", "The hybrid's gaps of these glasses can miss those of real films by about 2 eV either way. Silica's is 9.9 eV against a measured 8.9 (Afanas'ev and Stesmans, 2000).", "The quick quench leaves defects in some films, such as molecules of water, or silicon with under four anions."], "this_stack": {"electron_barrier_ev": 1.432, "hole_barrier_ev": 2.253, "r2scan_gap_at_one_k_point_ev": 2.259}, "mean_of_all_stacks": {"electron_barrier_ev": 1.111, "hole_barrier_ev": 2.574, "percent_with_a_gap": 100.0}, "partly_crystallised": false, "strongest_bragg_peak_of_the_cations": 0.312, "closest_pair_across_without_hydrogen": {"atoms": "Se–O", "angstrom": 3.13}, "hydrogens_on_no_anion": 0, "quench_ps": 13.8, "structure_from_learned_potential": {"lattice_angstrom": [[11.424, 0.0, 0.0], [-5.712, 9.894, 0.0], [0.0, 0.0, 24.354]], "sites_fractional": [["W", 0.1746, 0.6508, 0.063], ["Se", 0.8425, 0.3186, 0.9941], ["Se", 0.8415, 0.3179, 0.1314], ["W", 0.3409, 0.9832, 0.0624], ["Se", 0.0085, 0.6509, 0.9945], ["Se", 0.0082, 0.6514, 0.1313], ["W", 0.1745, 0.1512, 0.0631], ["Se", 0.8413, 0.8176, 0.9945], ["Se", 0.8417, 0.8177, 0.1306], ["W", 0.341, 0.4844, 0.0631], ["Se", 0.0083, 0.1515, 0.9947], ["Se", 0.0076, 0.1512, 0.1312], ["W", 0.5077, 0.8175, 0.0629], ["Se", 0.1749, 0.4845, 0.9945], ["Se", 0.1745, 0.4845, 0.1316], ["W", 0.5086, 0.3184, 0.0635], ["Se", 0.1751, 0.9851, 0.9944], ["Se", 0.1754, 0.9846, 0.131], ["W", 0.6743, 0.6504, 0.063], ["Se", 0.3419, 0.3177, 0.995], ["Se", 0.3412, 0.3177, 0.1315], ["W", 0.8414, 0.9848, 0.0627], ["Se", 0.5078, 0.6507, 0.9948], ["Se", 0.5079, 0.651, 0.1312], ["W", 0.6764, 0.1513, 0.0627], ["Se", 0.3413, 0.8172, 0.9943], ["Se", 0.3413, 0.8177, 0.1313], ["W", 0.842, 0.4845, 0.063], ["Se", 0.5092, 0.1524, 0.9958], ["Se", 0.5084, 0.149, 0.1297], ["W", 0.0087, 0.8178, 0.0627], ["Se", 0.6748, 0.4839, 0.9947], ["Se", 0.6752, 0.4844, 0.1316], ["W", 0.0083, 0.3183, 0.063], ["Se", 0.6746, 0.9841, 0.9945], ["Se", 0.6751, 0.9843, 0.1311], ["Zr", 0.8316, 0.8773, 0.3297], ["Zr", 0.4283, 0.3402, 0.3895], ["O", 0.3492, 0.4727, 0.3882], ["Zr", 0.2059, 0.4574, 0.4609], ["Zr", 0.4668, 0.8572, 0.3177], ["Zr", 0.161, 0.6767, 0.3443], ["O", 0.2202, 0.4748, 0.5508], ["O", 0.9782, 0.5793, 0.3142], ["O", 0.3931, 0.5734, 0.841], ["O", 0.1561, 0.5761, 0.4126], ["O", 0.4698, 0.4975, 0.751], ["O", 0.635, 0.9065, 0.6109], ["O", 0.8409, 0.0199, 0.3859], ["O", 0.2498, 0.0518, 0.6668], ["O", 0.6853, 0.1516, 0.5795], ["Zr", 0.2887, 0.39, 0.7882], ["Zr", 0.3555, 0.14, 0.8338], ["O", 0.0707, 0.0524, 0.4978], ["O", 0.9543, 0.4194, 0.6015], ["Zr", 0.5617, 0.6986, 0.7893], ["O", 0.874, 0.6234, 0.515], ["O", 0.6318, 0.6134, 0.5367], ["O", 0.1738, 0.7122, 0.5206], ["O", 0.2894, 0.8229, 0.6104], ["O", 0.548, 0.3185, 0.808], ["Zr", 0.9613, 0.4014, 0.8124], ["Zr", 0.7678, 0.084, 0.6393], ["O", 0.2157, 0.2693, 0.722], ["O", 0.3109, 0.6817, 0.2982], ["Zr", 0.6634, 0.4714, 0.4854], ["Zr", 0.3042, 0.2455, 0.6587], ["Zr", 0.5922, 0.2607, 0.5928], ["O", 0.518, 0.0148, 0.2577], ["Zr", 0.4391, 0.9223, 0.7672], ["O", 0.4985, 0.2847, 0.4534], ["O", 0.7249, 0.4487, 0.7307], ["Zr", 0.1537, 0.8613, 0.6584], ["O", 0.8903, 0.7151, 0.8379], ["Zr", 0.8657, 0.4527, 0.6663], ["O", 0.8179, 0.8727, 0.5479], ["O", 0.0384, 0.9686, 0.3664], ["O", 0.785, 0.876, 0.7977], ["O", 0.2822, 0.264, 0.8441], ["O", 0.5203, 0.9158, 0.5045], ["O", 0.5019, 0.2852, 0.6711], ["O", 0.0281, 0.8624, 0.5964], ["O", 0.3789, 0.7137, 0.7476], ["Zr", 0.4146, 0.4902, 0.5554], ["Zr", 0.3516, 0.9078, 0.5298], ["Zr", 0.8317, 0.7152, 0.5752], ["Zr", 0.7925, 0.5193, 0.3449], ["O", 0.24, 0.1686, 0.4194], ["O", 0.3132, 0.3579, 0.4905], ["O", 0.8004, 0.6934, 0.3304], ["O", 0.0023, 0.8487, 0.7241], ["O", 0.7184, 0.3469, 0.5249], ["O", 0.6675, 0.8209, 0.4511], ["Zr", 0.1699, 0.6078, 0.7316], ["O", 0.4932, 0.3515, 0.5505], ["O", 0.0147, 0.447, 0.4963], ["O", 0.6009, 0.7549, 0.7053], ["Zr", 0.0702, 0.8023, 0.7937], ["O", 0.3958, 0.0841, 0.7608], ["O", 0.5831, 0.3841, 0.3339], ["Zr", 0.6573, 0.987, 0.4207], ["Zr", 0.0066, 0.0435, 0.5769], ["Zr", 0.0161, 0.6149, 0.4627], ["O", 0.045, 0.6374, 0.6647], ["O", 0.8207, 0.4976, 0.4241], ["O", 0.7927, 0.0418, 0.7217], ["Zr", 0.5504, 0.1881, 0.3087], ["Zr", 0.6084, 0.8032, 0.5323], ["Zr", 0.5094, 0.6616, 0.4064], ["O", 0.4345, 0.46, 0.6385], ["O", 0.7777, 0.1407, 0.4678], ["O", 0.7638, 0.7069, 0.6524], ["O", 0.5957, 0.5355, 0.4202], ["O", 0.7152, 0.6529, 0.7556], ["Zr", 0.5872, 0.2362, 0.7382], ["O", 0.8761, 0.9578, 0.2569], ["O", 0.7605, 0.3296, 0.3089], ["O", 0.6317, 0.1138, 0.7813], ["O", 0.2529, 0.5941, 0.6577], ["O", 0.562, 0.8756, 0.8158], ["O", 0.457, 0.681, 0.5857], ["O", 0.5917, 0.0564, 0.3578], ["O", 0.7251, 0.4783, 0.6216], ["O", 0.4981, 0.2326, 0.2362], ["Zr", 0.3188, 0.1831, 0.5047], ["O", 0.2264, 0.8185, 0.7358], ["O", 0.6217, 0.8071, 0.3339], ["O", 0.2896, 0.884, 0.3366], ["O", 0.1922, 0.9536, 0.8388], ["O", 0.6235, 0.6001, 0.8601], ["O", 0.5059, 0.9532, 0.6928], ["O", 0.2111, 0.1957, 0.584], ["Zr", 0.4578, 0.7682, 0.6596], ["O", 0.16, 0.4613, 0.7882], ["O", 0.9569, 0.4171, 0.7315], ["Zr", 0.1464, 0.5799, 0.5866], ["O", 0.0723, 0.286, 0.428], ["O", 0.4104, 0.0974, 0.5612], ["Zr", 0.8246, 0.8598, 0.7128], ["O", 0.288, 0.9894, 0.4693], ["O", 0.9016, 0.2122, 0.8344], ["Zr", 0.0287, 0.1001, 0.4247], ["O", 0.3818, 0.1478, 0.3496], ["O", 0.9161, 0.1616, 0.5763], ["O", 0.7179, 0.2441, 0.6724], ["O", 0.4268, 0.623, 0.4833], ["O", 0.9092, 0.9963, 0.65], ["O", 0.0904, 0.7658, 0.407], ["O", 0.8202, 0.4338, 0.8432], ["O", 0.4508, 0.8083, 0.3992], ["Zr", 0.2198, 0.9776, 0.3883], ["Zr", 0.612, 0.529, 0.685], ["Zr", 0.7582, 0.0416, 0.8], ["O", 0.4652, 0.0835, 0.8789], ["Zr", 0.8504, 0.2727, 0.5272], ["O", 0.0686, 0.6271, 0.8022], ["Zr", 0.715, 0.5126, 0.8128], ["H", 0.8372, 0.3186, 0.3024], ["H", 0.4761, 0.0098, 0.2227], ["H", 0.8779, 0.9267, 0.2204], ["H", 0.4961, 0.3156, 0.2368], ["H", 0.5609, 0.1467, 0.8796], ["H", 0.6686, 0.6476, 0.8932], ["H", 0.8522, 0.7748, 0.8335], ["H", 0.4358, 0.5544, 0.8713]]}, "structure_after_r2scan": {"lattice_angstrom": [[11.424, 0.0, 0.0], [-5.712, 9.894, 0.0], [0.0, 0.0, 24.354]], "sites_fractional": [["W", 0.2072, 0.6707, 0.0458], ["Se", 0.8752, 0.3384, 0.9769], ["Se", 0.8741, 0.3374, 0.1144], ["W", 0.3742, 0.0042, 0.0457], ["Se", 0.0409, 0.6706, 0.9767], ["Se", 0.0408, 0.6716, 0.1141], ["W", 0.2074, 0.1707, 0.046], ["Se", 0.8731, 0.8369, 0.9769], ["Se", 0.8748, 0.838, 0.1139], ["W", 0.373, 0.5036, 0.0465], ["Se", 0.0412, 0.1708, 0.9769], ["Se", 0.0402, 0.1701, 0.1143], ["W", 0.5402, 0.8386, 0.0462], ["Se", 0.207, 0.5037, 0.9772], ["Se", 0.2063, 0.5038, 0.1147], ["W", 0.5413, 0.338, 0.0468], ["Se", 0.2091, 0.0059, 0.9768], ["Se", 0.2073, 0.0037, 0.1144], ["W", 0.707, 0.6704, 0.0461], ["Se", 0.3752, 0.338, 0.9779], ["Se", 0.3735, 0.3369, 0.1151], ["W", 0.8737, 0.0043, 0.0454], ["Se", 0.539, 0.6715, 0.9787], ["Se", 0.5403, 0.6712, 0.1148], ["W", 0.7085, 0.1713, 0.0454], ["Se", 0.3736, 0.8373, 0.9772], ["Se", 0.3734, 0.8376, 0.1147], ["W", 0.8744, 0.5043, 0.0458], ["Se", 0.5414, 0.1728, 0.978], ["Se", 0.5421, 0.17, 0.1143], ["W", 0.0413, 0.838, 0.0451], ["Se", 0.7071, 0.5033, 0.9777], ["Se", 0.7083, 0.5046, 0.115], ["W", 0.0406, 0.3371, 0.0458], ["Se", 0.7068, 0.0039, 0.9767], ["Se", 0.708, 0.005, 0.1144], ["Zr", 0.8239, 0.8706, 0.3345], ["Zr", 0.4194, 0.3349, 0.3932], ["O", 0.3396, 0.4685, 0.3947], ["Zr", 0.1976, 0.4542, 0.4673], ["Zr", 0.4592, 0.8511, 0.3225], ["Zr", 0.1539, 0.671, 0.3495], ["O", 0.2146, 0.4758, 0.557], ["O", 0.9709, 0.5724, 0.3193], ["O", 0.3819, 0.5708, 0.8454], ["O", 0.1456, 0.5701, 0.4182], ["O", 0.4647, 0.4898, 0.7576], ["O", 0.6249, 0.9082, 0.6174], ["O", 0.8328, 0.0148, 0.3909], ["O", 0.2386, 0.0455, 0.6703], ["O", 0.6808, 0.1522, 0.5854], ["Zr", 0.2809, 0.3851, 0.7936], ["Zr", 0.345, 0.1327, 0.8373], ["O", 0.0627, 0.0465, 0.5029], ["O", 0.947, 0.4134, 0.6082], ["Zr", 0.553, 0.696, 0.7941], ["O", 0.8639, 0.6195, 0.519], ["O", 0.624, 0.6091, 0.5409], ["O", 0.163, 0.7091, 0.5268], ["O", 0.2821, 0.8197, 0.6164], ["O", 0.5375, 0.3053, 0.8153], ["Zr", 0.9575, 0.4047, 0.8211], ["Zr", 0.7636, 0.0832, 0.6453], ["O", 0.2092, 0.2622, 0.7279], ["O", 0.3037, 0.675, 0.3041], ["Zr", 0.656, 0.4683, 0.4891], ["Zr", 0.2966, 0.2401, 0.6639], ["Zr", 0.5832, 0.2576, 0.5963], ["O", 0.5163, 0.0044, 0.2619], ["Zr", 0.4276, 0.9175, 0.7784], ["O", 0.4886, 0.2799, 0.4575], ["O", 0.7096, 0.4389, 0.7358], ["Zr", 0.1426, 0.8553, 0.6646], ["O", 0.8756, 0.7061, 0.8415], ["Zr", 0.857, 0.4475, 0.6725], ["O", 0.8081, 0.8693, 0.554], ["O", 0.0295, 0.963, 0.3716], ["O", 0.7773, 0.87, 0.8025], ["O", 0.2731, 0.2579, 0.8489], ["O", 0.5099, 0.9113, 0.5106], ["O", 0.4944, 0.2777, 0.6745], ["O", 0.0181, 0.8559, 0.6017], ["O", 0.3713, 0.7125, 0.7549], ["Zr", 0.4074, 0.4876, 0.5609], ["Zr", 0.3413, 0.9041, 0.5352], ["Zr", 0.8213, 0.7101, 0.58], ["Zr", 0.7837, 0.5115, 0.3482], ["O", 0.231, 0.1652, 0.4242], ["O", 0.3034, 0.3544, 0.4967], ["O", 0.7925, 0.6868, 0.3356], ["O", 0.9899, 0.838, 0.7287], ["O", 0.7107, 0.3433, 0.5288], ["O", 0.6585, 0.8181, 0.4572], ["Zr", 0.1624, 0.605, 0.7382], ["O", 0.4865, 0.3491, 0.5546], ["O", 0.007, 0.4457, 0.503], ["O", 0.5915, 0.7532, 0.7108], ["Zr", 0.0582, 0.7949, 0.7997], ["O", 0.3836, 0.0817, 0.7636], ["O", 0.5738, 0.3758, 0.3375], ["Zr", 0.6494, 0.9836, 0.4253], ["Zr", 0.9994, 0.039, 0.5823], ["Zr", 0.0069, 0.6107, 0.4677], ["O", 0.0369, 0.6321, 0.6697], ["O", 0.8124, 0.493, 0.4279], ["O", 0.7855, 0.0369, 0.7276], ["Zr", 0.5397, 0.1798, 0.3112], ["Zr", 0.5995, 0.8014, 0.5387], ["Zr", 0.5008, 0.6576, 0.4124], ["O", 0.4252, 0.4531, 0.6438], ["O", 0.7675, 0.1351, 0.4735], ["O", 0.7497, 0.7026, 0.6564], ["O", 0.5859, 0.5298, 0.4242], ["O", 0.7074, 0.6484, 0.7587], ["Zr", 0.5775, 0.2251, 0.7422], ["O", 0.8663, 0.9467, 0.2609], ["O", 0.7495, 0.3238, 0.3088], ["O", 0.6257, 0.1103, 0.7882], ["O", 0.2463, 0.594, 0.6643], ["O", 0.558, 0.8724, 0.8223], ["O", 0.4541, 0.6777, 0.5935], ["O", 0.5805, 0.0523, 0.3629], ["O", 0.7191, 0.4757, 0.627], ["O", 0.4784, 0.2029, 0.2364], ["Zr", 0.3101, 0.1803, 0.5093], ["O", 0.2148, 0.8141, 0.7422], ["O", 0.6133, 0.8004, 0.3403], ["O", 0.2828, 0.8789, 0.3412], ["O", 0.1728, 0.9547, 0.8411], ["O", 0.6136, 0.6011, 0.8629], ["O", 0.4956, 0.9537, 0.7023], ["O", 0.2037, 0.1922, 0.5892], ["Zr", 0.4496, 0.7715, 0.6662], ["O", 0.1514, 0.4545, 0.7912], ["O", 0.9488, 0.4241, 0.7403], ["Zr", 0.1372, 0.5773, 0.5932], ["O", 0.0606, 0.2802, 0.4375], ["O", 0.4026, 0.0947, 0.5658], ["Zr", 0.8147, 0.8543, 0.7178], ["O", 0.2801, 0.9867, 0.4738], ["O", 0.8946, 0.2125, 0.8392], ["Zr", 0.0202, 0.0956, 0.4301], ["O", 0.3715, 0.1435, 0.353], ["O", 0.9093, 0.1571, 0.5806], ["O", 0.7153, 0.2396, 0.6795], ["O", 0.4187, 0.6202, 0.4895], ["O", 0.9011, 0.9931, 0.6552], ["O", 0.0844, 0.7621, 0.4122], ["O", 0.8123, 0.4363, 0.8466], ["O", 0.4426, 0.8039, 0.4047], ["Zr", 0.2126, 0.9732, 0.3928], ["Zr", 0.603, 0.5232, 0.6893], ["Zr", 0.7534, 0.0387, 0.8062], ["O", 0.434, 0.0221, 0.8662], ["Zr", 0.8434, 0.2688, 0.5323], ["O", 0.0726, 0.6285, 0.8125], ["Zr", 0.6983, 0.504, 0.8166], ["H", 0.8258, 0.315, 0.2984], ["H", 0.4756, 0.0033, 0.2271], ["H", 0.8721, 0.9175, 0.2245], ["H", 0.4603, 0.2757, 0.231], ["H", 0.53, 0.0802, 0.8724], ["H", 0.6779, 0.662, 0.8895], ["H", 0.841, 0.7688, 0.8349], ["H", 0.4221, 0.5559, 0.8776]]}, "definitions": "The barrier for holes is the channel's valence edge less the insulator's, and that for electrons is the insulator's conduction edge less the channel's. By our own rule, the glass's valence edge passes over one filled level for every 20 anions, which in oxides usually puts it 0.2 to 0.7 eV under the highest, and with nitrogen can put it further. Its conduction edge passes over up to as many empty levels that are spread over fewer than ten atoms.", "run_times": ["r²SCAN and HSE06 on the channel in our DFT code, 2 runs (3 to 12 atoms): 24 to 45 s each on 16 vCPUs (AMD EPYC, Intel Xeon).", "melt, quench and vibrations of the glass with PET-MAD, 6 runs (99 atoms): 888 to 1,535 s each on 4 vCPUs (AMD EPYC, Intel Xeon).", "r²SCAN relaxation of the glass in our DFT code, 6 runs (99 atoms): 70 to 394 s each on 16 vCPUs (AMD EPYC, Intel Xeon).", "levels of the glass in our DFT code, once with HSE06 and twice with dielectric-dependent PBE0, 6 runs (99 atoms): 195 to 486 s each on 16 vCPUs (AMD EPYC, Intel Xeon).", "melt and quench of the film with PET-MAD, 16 runs (129 atoms): 1,413 to 2,103 s each on 4 vCPUs (AMD EPYC).", "relaxation of the sheet on the film with PET-MAD and D3, 16 runs (165 atoms): 220 to 717 s each on 4 vCPUs (AMD EPYC, Intel Xeon).", "r²SCAN+rVV10 relaxation of the stack in our DFT code, 16 runs (165 atoms): 67 to 213 s each on 16 vCPUs (AMD EPYC, Intel Xeon)."]}